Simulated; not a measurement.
{"formula": "LiCoAs", "space_group": "P4/nmm", "property": "magnetic moments under pressure", "method": {"name": "r²SCAN, from cells of slightly less and more volume with the shape and atoms relaxed, at 0 K", "program": "dft", "known_error": "In our tests of r²SCAN on three strongly magnetic metals, the net moment's fall with pressure was within 12% of the measured one in two of them, but three times too small in YFe₂, and in 29 crystals whose d ln m/d ln V was 1 or more, another meta-GGA found no magnetic order in half, and typically differed by a factor of two in the rest."}, "notes": ["The remaining notes are on the crystal's structure and ground state.", "r²SCAN can give a metal moments that are too large, or that the real one lacks, and can choose the wrong order."], "caution": "The crystal's structure or ground state is in some doubt; see the notes after the results.", "structure": {"origin_choice": 2, "cell": {"a": 3.782, "c": 6.019}, "sites": [["Li", "2c", 0.25, 0.25, 0.3297], ["Co", "2a", 0.75, 0.25, 0], ["As", "2c", 0.25, 0.25, 0.7755]], "relaxed_in": "r²SCAN", "starting_structure": "a calculated one from the Materials Project"}, "values": {"log_moment_slope_with_log_volume": 3.07, "hydrostatic_bulk_modulus_GPa": 60.8}, "ground_state": {"method": "r²SCAN", "program": "dft", "energy_above_hull_meV_per_atom": 0, "magnetic_order": "antiferromagnetic"}, "notes_on_the_results": {"notes": ["With 2% less and more volume (steps of 0.02 in ln V), and the shape and atoms relaxed, in the same magnetic order, the pressure changes by +1.28 and −1.15 GPa, which is a bulk modulus of 60.8 GPa. Each 1% of volume changes a by 0.30% and c by 0.39%.", "The integral of the spin density's size, which is 0.33 μB per atom, changes by −6.31% when squeezed and by +5.96% when stretched, so d ln m/d ln V is 3.07.", "The remaining notes are on the crystal's structure and ground state.", "In its magnetic order, a distortion strains the crystal by up to 1.2%, which is averaged out in the structure that is given."]}, "run_times": {"this_property": ["r²SCAN relaxation in a fixed cell, 6 runs (12 atoms, 480 k-points, spin-polarised): from 13 s (1 step) to 27 s (3 steps) on 16 vCPUs (AMD EPYC), summing to 2.2 min."]}}